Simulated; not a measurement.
{"formula": "CaPt3Al5", "space_group": "Cmcm", "property": "electric field gradients and quadrupole couplings", "method": {"name": "r²SCAN", "program": "dft", "known_error": "These runs use's own PAW data, which differ from the ground state's."}, "notes": ["The gradients are for atoms at rest. Vzz is the tensor's principal value of largest size. A coupling is the size of eQVzz/h, for the isotope's tabulated quadrupole moment Q (Stone, IAEA, INDC(NDS)-0833, 2021). A site's number counts its element's sites in the structure's order.", "Spin–orbit coupling is left out, which can move the gradients at and beside Pt. In our tests it moved some heavy elements' by next to nothing, and Bi's in Bi₂Se₃ by over half."], "caution": "Some of these results are doubtful; see the notes after them.", "values": {"sites": {"Ca": {"Vzz_1e21_V_per_m2": 1.29, "asymmetry": 0.12, "isotope": "43Ca", "quadrupole_coupling_size_MHz": 1.27, "highest_NQR_line_MHz": 0.271}, "Pt1": {"Vzz_1e21_V_per_m2": 18.8, "asymmetry": 0.52, "Vzz_axis": "along b"}, "Pt2": {"Vzz_1e21_V_per_m2": -10.2, "asymmetry": 0.15, "Vzz_axis": "at 25° to its shortest bond (to Al)"}, "Al1": {"Vzz_1e21_V_per_m2": 5.38, "asymmetry": 0.34, "isotope": "27Al", "quadrupole_coupling_size_MHz": 19.1, "highest_NQR_line_MHz": 5.6}, "Al2": {"Vzz_1e21_V_per_m2": -2.67, "asymmetry": 0.46, "isotope": "27Al", "quadrupole_coupling_size_MHz": 9.45, "highest_NQR_line_MHz": 2.73}, "Al3": {"Vzz_1e21_V_per_m2": -2.0, "asymmetry": 0.64, "isotope": "27Al", "quadrupole_coupling_size_MHz": 7.1, "highest_NQR_line_MHz": 2.0}}}, "structure": {"cell": {"a": 4.047, "b": 12.851, "c": 12.666}, "sites": [["Ca", "4c", 0, 0.1544, 0.25], ["Pt", "4c", 0, 0.875, 0.25], ["Pt", "8f", 0, 0.3899, 0.5427], ["Al", "4a", 0, 0, 0], ["Al", "8f", 0, 0.2014, 0.5633], ["Al", "8f", 0, 0.4396, 0.1483]], "relaxed_in": "r²SCAN", "starting_structure": "a calculated one from the Alexandria database"}, "ground_state": {"method": "r²SCAN", "program": "dft", "energy_above_hull_meV_per_atom": 85, "magnetic_order": "none"}, "notes_on_the_results": {"notes": ["By Löwdin's projections in the DFT code, Pt1's d orbitals hold 9.11 electrons, and dxy + dx²−y² − (dxz + dyz)/2 − dz² is −0.15, with z along the axis of Vzz; Pt2's d orbitals hold 9.06 electrons, and dxy + dx²−y² − (dxz + dyz)/2 − dz² is +0.07, with z along the axis of Vzz. These counts move charge from anions to cations, so they compare only between sites with like neighbours, and to about 0.03 electron. A positive imbalance makes Vzz more positive, but uneven p orbitals, which aren't counted, often outweigh it.", "The gradient at Pt1 and Pt2 is what is left of large parts that cancel.", "At Ca, Al1, Al2 and Al3, a coarser mesh of k-points may change the gradient by up to a quarter, or by 0.04 × 10²¹ V/m² where it is small.", "We haven't compared a gradient at Pt1 and Pt2 with measurement, so the known error doesn't cover it.", "The remaining notes are on the crystal's structure and ground state.", "The crystal lies 85 meV per atom above another structure of this formula, one built by analogy with a form of CePt₃Al₅, in space group Pnma."]}, "run_times": {"this_property": ["r²SCAN single point with electric field gradients (18 atoms, 640 k-points): 2.6 min on 4 vCPUs (Intel Xeon).", "r²SCAN single point with electric field gradients on a coarser k-mesh as a check (18 atoms, 288 k-points): 1.8 min on 4 vCPUs (Intel Xeon).", "r²SCAN single point (18 atoms, 288 k-points): 22 s on 16 vCPUs (Intel Xeon).", "Together these used 23 vCPU-minutes."]}}